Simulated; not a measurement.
{"formula": "ZnIn2TeSe3", "space_group": "P1", "property": "point defect", "of": {"defect": "Sn on In's site", "site": ["In", "1a", 0.2588, 0.7745, 0.5139]}, "method": {"name": "DD-RSH-CAM supercell at one k-point, with the atoms held where r²SCAN+rVV10 left them after a search in PBEsol, and corrected for its size", "program": "VASP 6.6.1, with our DFT code for the band gap and the permittivities, and pydefect 0.10.1 for the correction", "known_error": "Seventeen donors' levels were 0.19 eV from measured ones on average, but the six deeper than 0.1 eV were 0.4 off and the worst 1.7."}, "notes": ["Charges from +1 to −1 were calculated, in a supercell of 49 atoms whose images lie 11.0 Å apart. There, at one mean-value k-point, away from Γ, VASP relaxed twelve defect structures with PBEsol, and then, with r²SCAN+rVV10, the best at each charge that the defect held. A relaxation stops, often at its first step in the second functional, once it is predicted to gain under 4 meV more in the first or 8 meV in the second, and that gain is counted. One that runs out of steps may have up to 50 meV left. The size correction (after Kumagai and Oba) uses a static permittivity of 10.3 to 11.1 by axis. Of two sites it is on the one that is lowest at a charge of +1, by 0.03 eV in PBEsol. Its other charges were started only there, and on another site its levels may differ.", "VASP then ran DD-RSH-CAM on four of the defect's structures and on the perfect cell, with the atoms held. Those are the states that were stable in r²SCAN or might become so, and the hybrid hasn't tested any other charge. The valence-band top is the perfect cell's highest level, moved by r²SCAN's step from its k-point to the true top, and the gap of 2.0 eV is DD-RSH-CAM's by our DFT code. These values leave out spin–orbit coupling, which narrows the ground state's gap by 0.10 eV. DD-RSH-CAM's share of exact exchange falls from 100% at short range to 14% at long range, which is the inverse of the crystal's electronic permittivity, and is half way between at 0.4 Å.", "Only the nearest neighbours are listed, so longer bonds may be left out.", "The remaining notes are on the crystal's structure and ground state.", "The gap in r²SCAN+rVV10 is typically 20 to 30% too narrow, by our tests."], "caution": "Some of these results are doubtful; see the notes after them.", "values": {"host_band_gap_eV": 1.98, "stable_charges": [1, -1], "further_charges_may_be_stable": true, "transition_levels": [{"charges": "+1/-1", "above_valence_band_eV": 1.59, "below_conduction_band_eV": 0.39}]}, "structure": {"cell": {"a": 5.817, "b": 5.836, "c": 7.105, "alpha": 113.3, "beta": 113.18, "gamma": 90.82}, "sites": [["Zn", "1a", 0, 0, 0], ["In", "1a", 0.2588, 0.7745, 0.5139], ["In", "1a", 0.4881, 0.5154, 0.0026], ["Te", "1a", 0.8619, 0.3536, 0.2822], ["Se", "1a", 0.0892, 0.1414, 0.7466], ["Se", "1a", 0.385, 0.9214, 0.26], ["Se", "1a", 0.6464, 0.6243, 0.7455]], "relaxed_in": "r²SCAN+rVV10", "starting_structure": "a calculated one from the Open Quantum Materials Database"}, "ground_state": {"method": "r²SCAN+rVV10", "program": "our DFT code", "energy_above_hull_meV_per_atom": 9, "magnetic_order": "none"}, "notes_on_the_results": {"notes": ["As the Fermi level rises through the gap, the defect's charge goes from +1 to −1. (+1/−1) lies 1.59 eV above the valence-band top and 0.39 eV below the conduction-band bottom. It takes more than one electron at once, but there the charge 0 lies 0.00 eV higher, so near that a negative U isn't shown.", "Counting from the valence-band top, the study from r²SCAN+rVV10's energies, in HSE06's gap of 1.7 eV, has (+1/0) at 1.14 eV; (0/−1) unsettled at 1.41 eV. That puts (+1/0) 0.52 eV below HSE06's conduction-band bottom. That study's energy at a charge of 0 isn't plain r²SCAN's, whose self-interaction tends to spread a carrier. The trapped electron's energy is taken from its orbital, as calculated in the same structure without that carrier. Not all of that study's levels are settled.", "At a charge of +1, it has 3 Se at 2.57 Å and 1 Te at 2.76 Å, where In had 3 Se at 2.61 Å and 1 Te at 2.78 Å. At a charge of −1, it has 3 Se at 2.79 to 2.95 Å and 1 Te at 3.00 Å, where In had 3 Se at 2.61 Å and 1 Te at 2.78 Å, and lies 0.6 Å off the site.", "With self-interaction taken out, the study in r²SCAN traps an electron 0.52 eV from the conduction-band bottom, at a charge of 0. Methods can differ by half an eV or more on such a carrier, even on one structure."]}, "run_times": {"this_property": ["Our DFT code, r²SCAN DFPT permittivity and Born charges with their ground state (7 atoms, 150 k-points, 648-point k-mesh for the density and further k-points of its own for the field's response): 4.0 min on 16 vCPUs (AMD EPYC).", "Our DFT code, RPA@r²SCAN dielectric matrix at one q-point with its ground state (7 atoms, 4 k-points, 832 empty bands, 150 eV screening cutoff): 47 s on 16 vCPUs (Intel Xeon).", "Our DFT code, DD-RSH-CAM single point (7 atoms, 100 k-points): 7.0 min on 16 vCPUs (Intel Xeon).", "Our DFT code, DD-RSH-CAM's screened stand-in single point with band energies (7 atoms, 100 k-points, bands at 2 k-points): 6.7 min on 16 vCPUs (Intel Xeon).", "Our DFT code, r²SCAN single point (7 atoms, 4×4×4 k-mesh): 17 s on 4 vCPUs (AMD EPYC).", "Our DFT code, r²SCAN single point (7 atoms, 240 k-points): 18 s on 16 vCPUs (AMD EPYC).", "Our DFT code, r²SCAN single point with band energies (7 atoms, 4×4×4 k-mesh, bands at 196 k-points): 18 s on 16 vCPUs (AMD EPYC).", "Our DFT code, r²SCAN single point with band energies (7 atoms, 4×4×4 k-mesh, bands at 7 k-points): 17 s on 4 vCPUs (AMD EPYC).", "Our DFT code, HSE06 single point with band energies (7 atoms, 100 k-points, bands at 2 k-points): 4.0 min on 16 vCPUs (AMD EPYC).", "Our DFT code, r²SCAN single point with band energies (7 atoms, 100 k-points, bands at 4 k-points): 18 s on 4 vCPUs (AMD EPYC).", "Our DFT code, r²SCAN DFPT Γ-point phonons, permittivity and Born charges with their ground state (7 atoms, 150 k-points, 648-point k-mesh for the density and further k-points of its own for the field's response): 4.7 min on 16 vCPUs (AMD EPYC).", "pydefect, finite-size charge corrections, 19 runs: 2 to 3 s each on 4 vCPUs, summing to 47 s.", "Its runs, timed or not, include those on the perfect crystal, and the semilocal search for the defect's structures."]}}